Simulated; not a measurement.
{"formula": "CuC4ONH7Cl", "space_group": "C2/m", "property": "refractive index and optical absorption", "method": {"name": "r²SCAN+rVV10 by independent particles, moved to HSE06's gap, without excitons, local fields, phonons or spin–orbit coupling", "program": "dft", "known_error": "In our tests on 54 crystals with direct gaps over 1.2 eV, it missed the refractive index measured below the gap by 3% on average, while Abbe numbers were about a quarter too high, and absorption near the edge was often only half the measured."}, "notes": ["Local fields would lower the index and the absorption most for light polarised perpendicular to its chains.", "Coordinates of k are in the reciprocal axes of the conventional cell.", "The remaining notes are on the crystal's structure and ground state.", "r²SCAN binds monovalent Cu in halides too weakly against divalent Cu and the metal, by 0.3 to 0.5 eV for each Cu atom in our tests against measurement. So it makes the real CuCl, CuBr and CuI unstable, and halides with less Cu too stable.", "r²SCAN+rVV10 puts Cu's and Ag's filled d levels too high, so such a compound's gap is typically 0.6 to 1.1 eV too narrow, and can close."], "values": {"refractive_index_at_long_wavelengths": 1.72, "electronic_permittivity": 2.96, "refractive_index_at_589_nm": 1.76, "refractive_index_at_589_nm_by_polarisation": {"at 10° from c": 1.67, "along b": 1.67, "nearly perpendicular to the bc plane": 1.91}, "birefringence_at_long_wavelengths": 0.209, "birefringence_at_589_nm": 0.239, "abbe_number": 28, "onset_of_direct_absorption_at_1_per_μm_eV": 4.37, "onset_above_band_gap_eV": 0.23, "onset_of_direct_absorption_at_10_per_μm_eV": 4.64, "direct_absorption_at_589_nm_per_μm": 0, "efficiency_of_an_ideal_solar_cell_0.5_μm_thick_by_direct_absorption_percent": 0.0}, "structure": {"cell": {"a": 11.494, "b": 8.53, "c": 8.085, "beta": 130.55}, "sites": [["N", "4i", 0.0831, 0, 0.7338], ["H", "4i", 0.3261, 0, 0.9474], ["H", "8j", 0.0718, 0.2435, 0.6993], ["H", "8j", 0.1738, 0.1485, 0.6328], ["H", "8j", 0.2432, 0.104, 0.0403], ["Cu", "4i", 0.0883, 0, 0.2454], ["C", "4i", 0.2342, 0, 0.9545], ["C", "4i", 0.2898, 0, 0.4607], ["C", "8j", 0.0719, 0.1414, 0.6182], ["O", "4i", 0.4201, 0, 0.5943], ["Cl", "4g", 0, 0.2106, 0]], "relaxed_in": "r²SCAN+rVV10", "starting_structure": "a measured one from the Crystallography Open Database"}, "ground_state": {"method": "r²SCAN+rVV10", "program": "dft", "energy_above_hull_meV_per_atom": 221, "magnetic_order": "none"}, "notes_on_the_results": {"notes": ["Every transition is moved up by 1.25 eV, which makes the least direct gap 4.20 eV, as in HSE06. The band gap in HSE06 is 4.14 eV, and without phonons nothing is absorbed between the two.", "The transition across r²SCAN+rVV10's least direct gap, at the zone-boundary point k = (1, 0, 0), is forbidden or nearly so: its Kane energy 2|p|²/m is under 0.01 eV. No transition at that point up to 3.0 eV higher has a mean Kane energy of 1 eV.", "Some polarisation reaches 1 per μm at 4.32 eV, and at 4.60 eV all of them do, a spread of 0.27 eV. The first polarisation lies along b and the last along c, 90° apart.", "Up to 11 eV, the mean ε₂, smoothed, has peaks of 3.0 at 5.2 eV, 1.9 at 6.1 eV and 0.96 at 7.4 eV.", "The onsets share the error of HSE06's gap. In our tests on crystals other than halides to which it gave 4 to 6 eV, HSE06 missed 14 measured band gaps by 0.4 eV on average, nearly always too narrow, and 28 edges of absorption by as much, either way.", "The remaining notes are on the crystal's structure and ground state.", "Its volume ends 5% smaller than in the measured structure from which it began. The calculation leaves out thermal and zero-point expansion."]}, "run_times": {"this_property": ["HSE06 single point with band energies (30 atoms, 32 k-points, bands at 1 k-point): 30 s on 16 vCPUs (AMD EPYC).", "r²SCAN+rVV10 single point with independent-particle optics, 2 runs (30 atoms, 60 k-points): 14 s (1 k-point for the optics, 43 empty bands) and 1.8 min (74 empty bands) on 16 vCPUs (AMD EPYC).", "Together these used 40 vCPU-minutes."]}}